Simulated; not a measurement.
{"material": "amorphous Ga₀.₈Y₀.₂O₁.₅ on GaN", "family": "amorphous insulators on GaN and silicon carbide", "design": {"channel": "GaN", "host": "Ga", "guest": "Y", "share": 0.2, "nitrogen": 0}, "what": "one cell of amorphous Ga₀.₈Y₀.₂O₁.₅", "formula": "Ga37Y9O69", "method": "Quenched from the melt with the learned potential PET-MAD, which also gave the vibrations, and relaxed with its cell in r²SCAN (our DFT code). The gap with vibrations is from one snapshot, so its difference from the gap at rest is noisy. A gap is at Γ. It passes over one filled level for every 20 anions, and up to as many empty ones that are spread over fewer than ten atoms. The optical permittivity is from r²SCAN in VASP.", "check_against_measurements": {"summary": "Barriers for holes were compared with 18 photoemission values from three groups, mostly of simple oxides on GaN. A change of insulator within one group's values was 0.63 eV off, against 1.03 eV for predicting no change, but among the metal oxides alone it was hardly better than predicting no change. Barriers for electrons failed the same check (1.6 eV off, no better than no change), and oxynitrides, the interface's own dipole and the other properties are unchecked.", "properties": {"barrier for holes": {"bar": "missed, with an error in a change of 0.63 eV, where 0.5 was allowed and predicting no change gives 1.03", "least_change_taken_as_resolved": "0.65 eV"}}, "failed": {"barrier for electrons": "an error in a change of 1.63 eV, against a bar of 0.50 and 1.60 for predicting no change"}}, "known_limit": "Against 12 measured cases on GaN and SiC, ten of this method's conduction edges were within about 0.8 eV, as often high as low. MgO's was about 3 eV too low, and that of an oxide of Al and Ti 1.5 eV too high. So a change in the barrier for electrons between insulators was no better than predicting none.", "caveats": ["By our own rule, a cell is partly crystallised if its cations' strongest Bragg peak is over half a perfect crystal's. Glassy ones have 0.15 to 0.4 of it, and some lie between.", "The hybrid's gaps of these glasses can miss those of real films by about 2 eV either way. Silica's is 9.9 eV against a measured 8.9 (Afanas'ev and Stesmans, 2000), and MgO's barriers on GaN are 2.3 eV for holes and 0.1 for electrons, against a measured 1.2 and 2.8 (Supardan and colleagues, 2019)."], "quench_ps": 13.8, "partly_crystallised": false, "density_g_cm3": 4.989, "optical_permittivity_zz": 3.417, "gap_ev": {"r2scan": 3.251, "hse06": 4.374, "dielectric_dependent_pbe0": 5.533, "dielectric_dependent_pbe0_with_vibrations": 5.231}, "cations": {"Ga": {"anions_around": 4.297, "median_bond_angstrom": 1.867}, "Y": {"anions_around": 6.444, "median_bond_angstrom": 2.315}}, "largest_force_left_ev_angstrom": 0.023, "structure_from_learned_potential": {"lattice_angstrom": [[11.435, 0.0, 0.0], [0.0, 11.435, 0.0], [0.0, 0.0, 11.435]], "sites_fractional": [["Ga", 0.481, 0.7985, 0.18], ["O", 0.859, 0.5034, 0.0924], ["O", 0.1282, 0.8991, 0.907], ["O", 0.6031, 0.1337, 0.1474], ["O", 0.5193, 0.6603, 0.1091], ["O", 0.2809, 0.7114, 0.0129], ["Ga", 0.6149, 0.292, 0.1516], ["Ga", 0.4374, 0.2839, 0.4572], ["O", 0.383, 0.6665, 0.4958], ["Ga", 0.7424, 0.3431, 0.4016], ["O", 0.1498, 0.3755, 0.7388], ["O", 0.4121, 0.1173, 0.4528], ["Ga", 0.0106, 0.9106, 0.0168], ["Y", 0.9879, 0.5301, 0.4367], ["Y", 0.807, 0.0924, 0.1794], ["O", 0.0364, 0.4033, 0.2826], ["O", 0.3512, 0.0877, 0.0024], ["Y", 0.2588, 0.0122, 0.8489], ["O", 0.7882, 0.6689, 0.7341], ["O", 0.168, 0.5242, 0.5188], ["Ga", 0.7179, 0.8807, 0.3648], ["Ga", 0.3636, 0.396, 0.2007], ["O", 0.6355, 0.3531, 0.9959], ["O", 0.3338, 0.526, 0.692], ["Ga", 0.4207, 0.0064, 0.615], ["Ga", 0.24, 0.4168, 0.6103], ["O", 0.0185, 0.3017, 0.0747], ["O", 0.2711, 0.0522, 0.6613], ["O", 0.1897, 0.7796, 0.4839], ["O", 0.5822, 0.618, 0.3431], ["O", 0.4011, 0.0357, 0.2379], ["O", 0.424, 0.9378, 0.7729], ["O", 0.4885, 0.8897, 0.0421], ["O", 0.1756, 0.1555, 0.2053], ["Ga", 0.5214, 0.4029, 0.8955], ["Ga", 0.422, 0.6487, 0.9782], ["O", 0.158, 0.1844, 0.9188], ["O", 0.058, 0.8243, 0.1467], ["O", 0.4509, 0.4471, 0.4929], ["Ga", 0.0451, 0.2485, 0.2314], ["Ga", 0.2898, 0.1277, 0.3222], ["O", 0.7794, 0.5051, 0.419], ["Ga", 0.2514, 0.6471, 0.5924], ["O", 0.5978, 0.6301, 0.612], ["O", 0.8141, 0.4381, 0.8391], ["O", 0.1668, 0.0871, 0.4225], ["Ga", 0.4342, 0.5644, 0.3786], ["Ga", 0.763, 0.3051, 0.9002], ["O", 0.5504, 0.1022, 0.6405], ["O", 0.8582, 0.0014, 0.8204], ["Ga", 0.5041, 0.0067, 0.3626], ["Ga", 0.0741, 0.7956, 0.5945], ["Ga", 0.3369, 0.807, 0.4266], ["Ga", 0.2011, 0.1535, 0.5625], ["O", 0.9905, 0.5768, 0.8422], ["Ga", 0.676, 0.1428, 0.526], ["O", 0.9413, 0.1534, 0.2968], ["O", 0.8172, 0.2318, 0.4927], ["Ga", 0.9286, 0.7814, 0.2376], ["Ga", 0.6447, 0.6333, 0.7972], ["Ga", 0.8601, 0.5525, 0.9392], ["O", 0.4004, 0.4923, 0.9483], ["Ga", 0.0074, 0.3207, 0.6893], ["O", 0.9834, 0.9221, 0.5988], ["O", 0.6618, 0.0377, 0.3992], ["O", 0.7467, 0.3083, 0.2423], ["O", 0.2916, 0.3303, 0.0741], ["O", 0.7165, 0.6347, 0.9596], ["O", 0.9363, 0.439, 0.6126], ["O", 0.7028, 0.2215, 0.7713], ["O", 0.9645, 0.675, 0.5812], ["O", 0.9828, 0.0586, 0.0619], ["O", 0.3512, 0.284, 0.3167], ["O", 0.5246, 0.4155, 0.1945], ["O", 0.5803, 0.0598, 0.9122], ["O", 0.7867, 0.7291, 0.1728], ["Ga", 0.7731, 0.7859, 0.0096], ["O", 0.926, 0.7852, 0.9518], ["Y", 0.1176, 0.7047, 0.9038], ["Ga", 0.9882, 0.1846, 0.9615], ["Y", 0.1901, 0.6789, 0.1925], ["O", 0.1736, 0.7286, 0.7108], ["O", 0.7896, 0.0433, 0.6011], ["Y", 0.8169, 0.8537, 0.6766], ["Y", 0.6786, 0.5654, 0.1706], ["O", 0.7413, 0.782, 0.4877], ["O", 0.8651, 0.9203, 0.3093], ["O", 0.7618, 0.9406, 0.0667], ["O", 0.6008, 0.2761, 0.4618], ["O", 0.5053, 0.7093, 0.8514], ["O", 0.6897, 0.8572, 0.8591], ["O", 0.3213, 0.5369, 0.2664], ["O", 0.8093, 0.1788, 0.9907], ["Ga", 0.0075, 0.4599, 0.1299], ["Ga", 0.2362, 0.179, 0.0634], ["O", 0.9389, 0.2316, 0.8061], ["O", 0.1124, 0.5571, 0.0612], ["Y", 0.9552, 0.0768, 0.4682], ["O", 0.5788, 0.8748, 0.2813], ["Ga", 0.4867, 0.5204, 0.6361], ["O", 0.0479, 0.1963, 0.5942], ["Ga", 0.7389, 0.0176, 0.9281], ["Ga", 0.5507, 0.162, 0.7904], ["Ga", 0.9131, 0.5714, 0.7004], ["Ga", 0.835, 0.1296, 0.7296], ["O", 0.4392, 0.2755, 0.8311], ["O", 0.302, 0.2809, 0.5628], ["O", 0.4445, 0.906, 0.4892], ["O", 0.3439, 0.7855, 0.2679], ["Ga", 0.5291, 0.874, 0.8775], ["Y", 0.2646, 0.3687, 0.8889], ["O", 0.5781, 0.4819, 0.7703], ["Ga", 0.6799, 0.6311, 0.4741], ["Ga", 0.4823, 0.047, 0.0854], ["O", 0.0136, 0.6612, 0.3031]]}, "structure_after_r2scan": {"lattice_angstrom": [[11.394, 0.031, 0.106], [0.031, 11.753, -0.329], [0.106, -0.329, 11.154]], "sites_fractional": [["Ga", 0.475, 0.8082, 0.1634], ["O", 0.8479, 0.4973, 0.1009], ["O", 0.1487, 0.9055, 0.9324], ["O", 0.5988, 0.1409, 0.1413], ["O", 0.5124, 0.6683, 0.0922], ["O", 0.2543, 0.659, 0.9762], ["Ga", 0.6224, 0.2952, 0.151], ["Ga", 0.4401, 0.2907, 0.4626], ["O", 0.3783, 0.6803, 0.4857], ["Ga", 0.7424, 0.3413, 0.4168], ["O", 0.1461, 0.3887, 0.774], ["O", 0.4137, 0.1273, 0.4507], ["Ga", 0.0194, 0.91, 0.0365], ["Y", 0.9869, 0.5214, 0.447], ["Y", 0.7942, 0.0842, 0.1993], ["O", 0.0214, 0.3874, 0.3027], ["O", 0.3616, 0.1091, 0.9935], ["Y", 0.261, 0.0222, 0.8486], ["O", 0.7924, 0.6606, 0.7141], ["O", 0.1695, 0.5237, 0.5356], ["Ga", 0.7097, 0.8768, 0.3626], ["Ga", 0.3664, 0.398, 0.2058], ["O", 0.6437, 0.3615, 0.9944], ["O", 0.3375, 0.5379, 0.699], ["Ga", 0.42, 0.0077, 0.6129], ["Ga", 0.232, 0.4222, 0.6392], ["O", 0.0076, 0.2928, 0.085], ["O", 0.2735, 0.065, 0.6609], ["O", 0.1726, 0.7784, 0.4212], ["O", 0.5909, 0.6168, 0.3407], ["O", 0.3995, 0.0349, 0.2305], ["O", 0.4222, 0.9345, 0.7627], ["O", 0.4748, 0.896, 0.0292], ["O", 0.1829, 0.1642, 0.1982], ["Ga", 0.5219, 0.3941, 0.8858], ["Ga", 0.4168, 0.6413, 0.9602], ["O", 0.1454, 0.1637, 0.9254], ["O", 0.0525, 0.8119, 0.1553], ["O", 0.4595, 0.4549, 0.4914], ["Ga", 0.0426, 0.2367, 0.2375], ["Ga", 0.2933, 0.136, 0.3176], ["O", 0.7806, 0.4987, 0.4413], ["Ga", 0.2668, 0.6401, 0.5947], ["O", 0.5887, 0.6382, 0.6151], ["O", 0.8685, 0.4047, 0.8555], ["O", 0.1708, 0.1023, 0.4228], ["Ga", 0.4424, 0.5666, 0.3789], ["Ga", 0.7705, 0.2963, 0.9054], ["O", 0.5611, 0.0845, 0.6336], ["O", 0.8436, 0.9883, 0.8138], ["Ga", 0.4995, 0.0107, 0.3573], ["Ga", 0.0831, 0.7974, 0.5579], ["Ga", 0.3297, 0.8091, 0.4086], ["Ga", 0.2081, 0.1702, 0.5694], ["O", 0.998, 0.588, 0.8536], ["Ga", 0.681, 0.1401, 0.5247], ["O", 0.9432, 0.1406, 0.3013], ["O", 0.8182, 0.2299, 0.4993], ["Ga", 0.9175, 0.7709, 0.2412], ["Ga", 0.6476, 0.6501, 0.7921], ["Ga", 0.8681, 0.5403, 0.9449], ["O", 0.4066, 0.4861, 0.9506], ["Ga", 0.0008, 0.3282, 0.7221], ["O", 0.9932, 0.9211, 0.5874], ["O", 0.6611, 0.0387, 0.3868], ["O", 0.7466, 0.2924, 0.2536], ["O", 0.2812, 0.3478, 0.0764], ["O", 0.7294, 0.6279, 0.9484], ["O", 0.9506, 0.4419, 0.6254], ["O", 0.713, 0.2131, 0.7713], ["O", 0.9736, 0.6832, 0.5852], ["O", 0.9661, 0.0507, 0.0711], ["O", 0.3588, 0.2873, 0.3161], ["O", 0.5284, 0.418, 0.196], ["O", 0.5869, 0.0438, 0.9003], ["O", 0.7822, 0.7283, 0.1595], ["Ga", 0.7775, 0.7873, 0.9965], ["O", 0.9336, 0.8021, 0.9417], ["Y", 0.1179, 0.7347, 0.8691], ["Ga", 0.9853, 0.1701, 0.9705], ["Y", 0.1728, 0.6755, 0.2157], ["O", 0.1873, 0.7547, 0.6815], ["O", 0.7989, 0.0371, 0.5879], ["Y", 0.8257, 0.8447, 0.6626], ["Y", 0.6651, 0.5724, 0.153], ["O", 0.737, 0.781, 0.4843], ["O", 0.8577, 0.9121, 0.3085], ["O", 0.7459, 0.9366, 0.0648], ["O", 0.6017, 0.2762, 0.4793], ["O", 0.4929, 0.7105, 0.8404], ["O", 0.685, 0.8223, 0.8427], ["O", 0.3231, 0.5398, 0.271], ["O", 0.8034, 0.1731, 0.9991], ["Ga", 0.9857, 0.4435, 0.1544], ["Ga", 0.2406, 0.1995, 0.0519], ["O", 0.9466, 0.2047, 0.8093], ["O", 0.1023, 0.5316, 0.0969], ["Y", 0.9685, 0.084, 0.4761], ["O", 0.5718, 0.8719, 0.2771], ["Ga", 0.4949, 0.5174, 0.6442], ["O", 0.0549, 0.2167, 0.6018], ["Ga", 0.7435, 0.0268, 0.9386], ["Ga", 0.562, 0.1517, 0.7871], ["Ga", 0.9273, 0.5804, 0.7027], ["Ga", 0.8398, 0.1147, 0.7274], ["O", 0.4603, 0.2661, 0.8179], ["O", 0.3053, 0.2967, 0.5728], ["O", 0.4287, 0.914, 0.4748], ["O", 0.3365, 0.7857, 0.2449], ["Ga", 0.5287, 0.8725, 0.8644], ["Y", 0.213, 0.4641, 0.9487], ["O", 0.5882, 0.4865, 0.7732], ["Ga", 0.6828, 0.6292, 0.4791], ["Ga", 0.4807, 0.052, 0.0777], ["O", 0.9906, 0.6484, 0.3083]]}, "run_times": ["r²SCAN and HSE06 on the channel's crystal in our DFT code (4 atoms): 11 s on 16 vCPUs (Intel Xeon).", "melt, quench and vibrations of the glass with PET-MAD, 6 runs (115 atoms): 2,628 to 3,649 s each on 4 vCPUs (AMD EPYC).", "r²SCAN relaxation of the glass in our DFT code, 6 runs (115 atoms): 201 to 495 s each on 16 vCPUs (AMD EPYC).", "levels of the glass in our DFT code, once with HSE06 and twice with dielectric-dependent PBE0, 6 runs (115 atoms): 337 to 720 s each on 16 vCPUs (AMD EPYC, Intel Xeon).", "melt and quench of the insulator on the channel with PET-MAD, 10 runs (302 atoms): 763 to 1,830 s each on 16 vCPUs (AMD EPYC, Intel Xeon).", "r²SCAN relaxation of the stack in our DFT code, 10 runs (392 atoms): 367 to 997 s each on 16 vCPUs (Intel Xeon)."]}